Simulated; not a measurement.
{"series": "Core levels after adsorption of GaBr3 on the metals, nitrides and oxides that meet in selective deposition", "what_changes": "the surface", "about": "These values are gathered from the members' own records, and the series may have further members that aren't given here. A pair of members is compared in the methods that have both. The methods disagree on it if two put it in opposite orders, each by more than any stated margin, and it's otherwise too close to tell if one is within that margin. Signs are counted likewise. A percentage is null where the mean size is within the margin. Agreement between methods doesn't show that they're right.", "quantities": [{"quantity": "Ga 2p3/2 binding energy from the clean face's vacuum level, in eV", "methods_and_checks": ["Plane-wave PAW DFT in VASP 6.6.1, as the difference of total energies with and without a core hole, corrected on a surface for the hole's periodic images. Each functional takes the same structure, which r²SCAN+rVV10 in our DFT code relaxed, mostly from a learned potential's proposal. Each element's binding energies are tied to one measured line, so the functionals' agreement on their size shows little, and it's their changes between members that test them. The runs have a frozen core, and on our test molecules r²SCAN's 2p shifts of Al, Si, P and S were on average 6 to 7% larger than all-electron PySCF's, by up to 0.6 eV, and some metals' were off by as large a share or more. A small shift whose initial- and final-state parts nearly cancel can be off by a larger one. A member with unlike atoms of an element gives the sort that its note names. Unless the quantity names an element, that atom can be of another element from one member to the next, as the one that binds comes first. Outside metals each face has its own zero, its vacuum level, so a change of binding energy between faces includes that of their potentials, and spectra wouldn't show it as it stands. Members can differ in their site and coverage, and their own records have the known errors."], "members": [{"member": "hydroxylated α-Al₂O₃(0001), with 15.3 bridging OH per nm²", "note": "2p3/2 of Ga in GaBr3, bonded to 3 Br, and to O of the surface; its own record has a doubt; its sort is unchecked against measurements", "r²SCAN": 1123.09, "HSE06": 1123.15, "PBEsol": 1122.87}, {"member": "α-cristobalite SiO₂(101) with 4.9 single silanols per nm²", "note": "2p3/2 of Ga in GaBr3, bonded to 3 Br, and to O of the surface; its sort is unchecked against measurements", "r²SCAN": 1124.4, "HSE06": 1124.48, "PBEsol": 1124.15}], "agreement": {"margin": 0.1, "all methods": {"on_each_member's_sign": {"agree": 2, "disagree": 0}, "on_each_pair's_order": {"agree": 1, "disagree": 0}}, "HSE06 against r²SCAN": {"on_each_member's_sign": {"agree": 2, "disagree": 0}, "on_each_pair's_order": {"agree": 1, "disagree": 0}, "mean_difference": 0.07, "mean_absolute_difference_as_percent_of_the_mean_size": 0.0, "mean_absolute_difference_in_changes_between_members_as_percent_of_their_mean_size": 1.5}, "PBEsol against r²SCAN": {"on_each_member's_sign": {"agree": 2, "disagree": 0}, "on_each_pair's_order": {"agree": 1, "disagree": 0}, "mean_difference": -0.235, "mean_absolute_difference_as_percent_of_the_mean_size": 0.0, "mean_absolute_difference_in_changes_between_members_as_percent_of_their_mean_size": 2.3}}}, {"quantity": "shift from free GaBr3's Ga bonded to 3 Br, in eV", "methods_and_checks": ["Plane-wave PAW DFT in VASP 6.6.1, as the difference of total energies with and without a core hole, corrected on a surface for the hole's periodic images. Each functional takes the same structure, which r²SCAN+rVV10 in our DFT code relaxed, mostly from a learned potential's proposal. Each element's binding energies are tied to one measured line, so the functionals' agreement on their size shows little, and it's their changes between members that test them. The runs have a frozen core, and on our test molecules r²SCAN's 2p shifts of Al, Si, P and S were on average 6 to 7% larger than all-electron PySCF's, by up to 0.6 eV, and some metals' were off by as large a share or more. A small shift whose initial- and final-state parts nearly cancel can be off by a larger one. A member with unlike atoms of an element gives the sort that its note names. Unless the quantity names an element, that atom can be of another element from one member to the next, as the one that binds comes first. Outside metals each face has its own zero, its vacuum level, so a change of binding energy between faces includes that of their potentials, and spectra wouldn't show it as it stands. Members can differ in their site and coverage, and their own records have the known errors."], "members": [{"member": "hydroxylated α-Al₂O₃(0001), with 15.3 bridging OH per nm²", "note": "2p3/2 of Ga in GaBr3, bonded to 3 Br, and to O of the surface; counted from free GaBr3's Ga bonded to 3 Br; its own record has a doubt; its sort is unchecked against measurements", "r²SCAN": -2.66, "HSE06": -2.69, "PBEsol": -2.65}, {"member": "α-cristobalite SiO₂(101) with 4.9 single silanols per nm²", "note": "2p3/2 of Ga in GaBr3, bonded to 3 Br, and to O of the surface; counted from free GaBr3's Ga bonded to 3 Br; its sort is unchecked against measurements", "r²SCAN": -1.36, "HSE06": -1.37, "PBEsol": -1.37}], "agreement": {"margin": 0.1, "all methods": {"on_each_member's_sign": {"agree": 2, "disagree": 0}, "on_each_pair's_order": {"agree": 1, "disagree": 0}}, "HSE06 against r²SCAN": {"on_each_member's_sign": {"agree": 2, "disagree": 0}, "on_each_pair's_order": {"agree": 1, "disagree": 0}, "mean_difference": -0.02, "mean_absolute_difference_as_percent_of_the_mean_size": 1.0, "mean_absolute_difference_in_changes_between_members_as_percent_of_their_mean_size": 1.5}, "PBEsol against r²SCAN": {"on_each_member's_sign": {"agree": 2, "disagree": 0}, "on_each_pair's_order": {"agree": 1, "disagree": 0}, "mean_difference": 0.0, "mean_absolute_difference_as_percent_of_the_mean_size": 0.5, "mean_absolute_difference_in_changes_between_members_as_percent_of_their_mean_size": 1.5}}}, {"quantity": "Br 3d5/2 binding energy from the clean face's vacuum level, in eV", "methods_and_checks": ["Plane-wave PAW DFT in VASP 6.6.1, as the difference of total energies with and without a core hole, corrected on a surface for the hole's periodic images. Each functional takes the same structure, which r²SCAN+rVV10 in our DFT code relaxed, mostly from a learned potential's proposal. Each element's binding energies are tied to one measured line, so the functionals' agreement on their size shows little, and it's their changes between members that test them. The runs have a frozen core, and on our test molecules r²SCAN's 2p shifts of Al, Si, P and S were on average 6 to 7% larger than all-electron PySCF's, by up to 0.6 eV, and some metals' were off by as large a share or more. A small shift whose initial- and final-state parts nearly cancel can be off by a larger one. A member with unlike atoms of an element gives the sort that its note names. Unless the quantity names an element, that atom can be of another element from one member to the next, as the one that binds comes first. Outside metals each face has its own zero, its vacuum level, so a change of binding energy between faces includes that of their potentials, and spectra wouldn't show it as it stands. Members can differ in their site and coverage, and their own records have the known errors."], "members": [{"member": "hydroxylated α-Al₂O₃(0001), with 15.3 bridging OH per nm²", "note": "3d5/2 of Br in GaBr3, bonded to Ga; its own record has a doubt; its sort is unchecked against measurements", "r²SCAN": 73.92, "HSE06": 73.9, "PBEsol": 73.96}, {"member": "α-cristobalite SiO₂(101) with 4.9 single silanols per nm²", "note": "3d5/2 of Br in GaBr3, bonded to Ga; its sort is unchecked against measurements", "r²SCAN": 75.19, "HSE06": 75.2, "PBEsol": 75.2}], "agreement": {"margin": 0.1, "all methods": {"on_each_member's_sign": {"agree": 2, "disagree": 0}, "on_each_pair's_order": {"agree": 1, "disagree": 0}}, "HSE06 against r²SCAN": {"on_each_member's_sign": {"agree": 2, "disagree": 0}, "on_each_pair's_order": {"agree": 1, "disagree": 0}, "mean_difference": -0.005, "mean_absolute_difference_as_percent_of_the_mean_size": 0.0, "mean_absolute_difference_in_changes_between_members_as_percent_of_their_mean_size": 2.4}, "PBEsol against r²SCAN": {"on_each_member's_sign": {"agree": 2, "disagree": 0}, "on_each_pair's_order": {"agree": 1, "disagree": 0}, "mean_difference": 0.025, "mean_absolute_difference_as_percent_of_the_mean_size": 0.0, "mean_absolute_difference_in_changes_between_members_as_percent_of_their_mean_size": 2.4}}}, {"quantity": "shift from free GaBr3's Br bonded to Ga, in eV", "methods_and_checks": ["Plane-wave PAW DFT in VASP 6.6.1, as the difference of total energies with and without a core hole, corrected on a surface for the hole's periodic images. Each functional takes the same structure, which r²SCAN+rVV10 in our DFT code relaxed, mostly from a learned potential's proposal. Each element's binding energies are tied to one measured line, so the functionals' agreement on their size shows little, and it's their changes between members that test them. The runs have a frozen core, and on our test molecules r²SCAN's 2p shifts of Al, Si, P and S were on average 6 to 7% larger than all-electron PySCF's, by up to 0.6 eV, and some metals' were off by as large a share or more. A small shift whose initial- and final-state parts nearly cancel can be off by a larger one. A member with unlike atoms of an element gives the sort that its note names. Unless the quantity names an element, that atom can be of another element from one member to the next, as the one that binds comes first. Outside metals each face has its own zero, its vacuum level, so a change of binding energy between faces includes that of their potentials, and spectra wouldn't show it as it stands. Members can differ in their site and coverage, and their own records have the known errors."], "members": [{"member": "hydroxylated α-Al₂O₃(0001), with 15.3 bridging OH per nm²", "note": "3d5/2 of Br in GaBr3, bonded to Ga; counted from free GaBr3's Br bonded to Ga; its own record has a doubt; its sort is unchecked against measurements", "r²SCAN": -2.43, "HSE06": -2.45, "PBEsol": -2.4}, {"member": "α-cristobalite SiO₂(101) with 4.9 single silanols per nm²", "note": "3d5/2 of Br in GaBr3, bonded to Ga; counted from free GaBr3's Br bonded to Ga; its sort is unchecked against measurements", "r²SCAN": -1.16, "HSE06": -1.16, "PBEsol": -1.16}], "agreement": {"margin": 0.1, "all methods": {"on_each_member's_sign": {"agree": 2, "disagree": 0}, "on_each_pair's_order": {"agree": 1, "disagree": 0}}, "HSE06 against r²SCAN": {"on_each_member's_sign": {"agree": 2, "disagree": 0}, "on_each_pair's_order": {"agree": 1, "disagree": 0}, "mean_difference": -0.01, "mean_absolute_difference_as_percent_of_the_mean_size": 0.6, "mean_absolute_difference_in_changes_between_members_as_percent_of_their_mean_size": 1.6}, "PBEsol against r²SCAN": {"on_each_member's_sign": {"agree": 2, "disagree": 0}, "on_each_pair's_order": {"agree": 1, "disagree": 0}, "mean_difference": 0.015, "mean_absolute_difference_as_percent_of_the_mean_size": 0.8, "mean_absolute_difference_in_changes_between_members_as_percent_of_their_mean_size": 2.4}}}, {"quantity": "shift from the substrate's own line, of a surface atom that the species has changed, in eV", "methods_and_checks": ["Plane-wave PAW DFT in VASP 6.6.1, as the difference of total energies with and without a core hole, corrected on a surface for the hole's periodic images. Each functional takes the same structure, which r²SCAN+rVV10 in our DFT code relaxed, mostly from a learned potential's proposal. Each element's binding energies are tied to one measured line, so the functionals' agreement on their size shows little, and it's their changes between members that test them. The runs have a frozen core, and on our test molecules r²SCAN's 2p shifts of Al, Si, P and S were on average 6 to 7% larger than all-electron PySCF's, by up to 0.6 eV, and some metals' were off by as large a share or more. A small shift whose initial- and final-state parts nearly cancel can be off by a larger one. A member with unlike atoms of an element gives the sort that its note names. Unless the quantity names an element, that atom can be of another element from one member to the next, as the one that binds comes first. Outside metals each face has its own zero, its vacuum level, so a change of binding energy between faces includes that of their potentials, and spectra wouldn't show it as it stands. Members can differ in their site and coverage, and their own records have the known errors."], "members": [{"member": "hydroxylated α-Al₂O₃(0001), with 15.3 bridging OH per nm²", "note": "1s of surface O bonded to H and Al, and to Ga of the species; its own record has a doubt; its sort is unchecked against measurements", "r²SCAN": 2.33, "HSE06": 2.34, "PBEsol": 2.17}, {"member": "α-cristobalite SiO₂(101) with 4.9 single silanols per nm²", "note": "1s of surface O bonded to H and Si, and to Ga of the species; its sort is unchecked against measurements", "r²SCAN": 1.52, "HSE06": 1.55, "PBEsol": 1.43}], "agreement": {"margin": 0.1, "all methods": {"on_each_member's_sign": {"agree": 2, "disagree": 0}, "on_each_pair's_order": {"agree": 1, "disagree": 0}}, "HSE06 against r²SCAN": {"on_each_member's_sign": {"agree": 2, "disagree": 0}, "on_each_pair's_order": {"agree": 1, "disagree": 0}, "mean_difference": 0.02, "mean_absolute_difference_as_percent_of_the_mean_size": 1.0, "mean_absolute_difference_in_changes_between_members_as_percent_of_their_mean_size": 2.5}, "PBEsol against r²SCAN": {"on_each_member's_sign": {"agree": 2, "disagree": 0}, "on_each_pair's_order": {"agree": 1, "disagree": 0}, "mean_difference": -0.125, "mean_absolute_difference_as_percent_of_the_mean_size": 6.5, "mean_absolute_difference_in_changes_between_members_as_percent_of_their_mean_size": 8.6}}}]}